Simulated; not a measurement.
{"formula": "VAl2", "space_group": "I4_1/amd", "property": "orbital make-up of the electronic states", "method": {"name": "r²SCAN, with Löwdin's projections of the states", "program": "our DFT code", "known_error": "In our tests on 61 crystals, our DFT code and VASP agreed within 0.05 eV on a centre and 1 point on a share nine times in ten, but another choice of orbitals often changes a share by 10 to 60% of itself, and typically moves a centre by 0.1 eV, or by 0.3 for an early metal's d and 0.7 for a metal's p."}, "notes": ["Our DFT code projects the states on free atoms' orbitals, made orthogonal by Löwdin's method, and our own script averages over energy, so counts and shares are approximate.", "A shell's centre is the mean energy of the middle 80% of its filled states, over all its element's atoms, and its marks are the means around their 10% and 90% points. Its count includes its share of the bonds, so a formally empty shell has one too.", "Energies are from the Fermi level, and states are counted down to −17 eV. A shell may have gaps between its marks, so its centre is a mean and needn't be a level. Weight in a distant band can pull a mark far out, and the centre too.", "Densities of states are of both spins, and are converged to about 5%, except beside narrow peaks and in dips. Those at the Fermi level are averaged over about 0.1 eV, so beside a steep edge they take in its tail.", "The rest of the states lies in shells that aren't named, such as most elements' outer s, or in no orbital, as between the atoms. Most metals' empty p shells aren't projected on, so their neighbours' counts and shares take in part of that weight."], "values": {"filled_shells": {"V 3d": {"electrons_per_atom": 4.2, "centre_eV": -1.76, "lower_mark_eV": -4.2, "upper_mark_eV": -0.3}, "Al 3p": {"electrons_per_atom": 2.3, "centre_eV": -4.15, "lower_mark_eV": -8.3, "upper_mark_eV": -1.4}}, "states_at_the_fermi_level_per_eV_per_atom": 0.45, "mean_states_per_eV_per_atom_in_ranges_from_the_fermi_level": {"−1.5 to 0 eV": 0.54, "−0.3 to 0 eV": 0.54, "0 to 0.3 eV": 0.57, "0 to 1.5 eV": 0.95}, "shares_at_the_fermi_level_percent": {"V 3d": 77, "Al 3p": 15, "the rest": 8}, "states_at_the_fermi_level_per_eV_per_atom_of_its_element": {"V 3d": 1.04, "Al 3p": 0.1}}, "structure": {"origin_choice": 2, "cell": {"a": 3.819, "c": 23.65}, "sites": [["V", "8e", 0, 0.25, 0.2983], ["Al", "8e", 0, 0.25, 0.1243], ["Al", "8e", 0, 0.25, 0.7875]], "relaxed_in": "r²SCAN", "starting_structure": "a calculated one from the Alexandria database"}, "ground_state": {"method": "r²SCAN", "program": "our DFT code", "energy_above_hull_meV_per_atom": 92, "magnetic_order": "none"}, "notes_on_the_results": {"notes": ["Within 1.5 eV of the Fermi level the density of states, per eV and atom and averaged over about 0.1 eV, is highest (1.51) at +0.95 eV. It stays above half of that from +0.38 to +1.38 eV. Within 1.5 eV of the Fermi level it is lowest (0.41) at −0.60 eV."]}, "run_times": {"this_property": ["Our DFT code, r²SCAN single point with density of states (12 atoms, 10×10×10 k-mesh, 17×17×17 k-mesh for the density of states): 19 s on 16 vCPUs (AMD EPYC)."]}}